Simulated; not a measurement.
{"formula": "BaSrZrO4", "space_group": "I4mm", "property": "dielectric response", "method": {"name": "r²SCAN perturbation theory, at 0 K", "program": "dft"}, "notes": ["The indices and the reflectance, at normal incidence, hold well below the gap and above the vibrations, and the polarisability is by Clausius and Mossotti's relation. A single permittivity is a mean over directions, and the single index and the reflectance follow from the mean electronic permittivity. The principal indices are listed lowest first, and the birefringence is their spread.", "Tensors have x along a and y in the plane of a and b, and a Born tensor is that of the atom at its site's listed position, with a row for each direction of the field. An element's sites are numbered in the structure's order.", "The listed frequencies are harmonic, at Γ and transverse, with each degenerate set given once. Stability away from Γ wasn't calculated.", "The remaining notes are on the crystal's structure and ground state.", "The gap in r²SCAN is typically 20 to 30% too narrow, by our tests."], "caution": "Some of these results are doubtful; see the notes after them.", "values": {"static_permittivity": null, "electronic_permittivity": 4.03, "ionic_permittivity": null, "refractive_index": 2.01, "principal_refractive_indices": [1.996, 1.996, 2.027], "birefringence": 0.031, "reflectance_below_the_gap": 0.112, "electronic_polarisability_Å3_per_formula_unit": 13.6, "static_permittivity_tensor": null, "electronic_permittivity_tensor": [[3.98, 0, 0], [0, 3.98, 0], [0, 0, 4.11]], "born_charges_e": [{"site": "Ba", "mean": 2.65, "tensor": [[2.46, 0, 0], [0, 2.46, 0], [0, 0, 3.03]]}, {"site": "Sr", "mean": 2.48, "tensor": [[2.35, 0, 0], [0, 2.35, 0], [0, 0, 2.74]]}, {"site": "Zr", "mean": 5.62, "tensor": [[5.83, 0, 0], [0, 5.83, 0], [0, 0, 5.2]]}, {"site": "O1", "mean": -2.59, "tensor": [[-2.16, 0, 0], [0, -2.16, 0], [0, 0, -3.44]]}, {"site": "O2", "mean": -2.6, "tensor": [[-1.88, 0, 0], [0, -1.88, 0], [0, 0, -4.06]]}, {"site": "O3", "mean": -2.78, "tensor": [[-4.63, 0, 0], [0, -1.97, 0], [0, 0, -1.73]]}], "infrared_active_frequencies_cm-1": [19, 98, 161, 164, 174, 217, 225, 309, 431, 548, 570], "permittivity_that_each_adds": null, "other_optical_frequencies_cm-1": [238], "highest_polar_longitudinal_frequency_cm-1": 688}, "structure": {"cell": {"a": 4.159, "c": 13.121}, "sites": [["Ba", "2a", 0, 0, 0], ["Sr", "2a", 0, 0, 0.2942], ["Zr", "2a", 0, 0, 0.6505], ["O", "2a", 0, 0, 0.4868], ["O", "2a", 0, 0, 0.8095], ["O", "4b", 0, 0.5, 0.1544]], "relaxed_in": "r²SCAN", "starting_structure": "a calculated one from the Alexandria database"}, "ground_state": {"method": "r²SCAN", "program": "dft", "energy_above_hull_meV_per_atom": 48, "magnetic_order": "none"}, "notes_on_the_results": {"notes": ["The static permittivity is too unsure to count as a result. A polar vibration, at 19 cm⁻¹, is too near zero to tell whether the crystal would distort, since for such a vibration a real frequency under 29 cm⁻¹ can't be told from an imaginary one. As calculated, the static permittivity would be 560 in the plane of a and b and 19.1 along c, with a mean of 380. The polar vibrations' mean frequency, weighted by what each adds and taken over inverse squares, is only roughly 20 cm⁻¹.", "The lowest optical vibration's kinetic energy is 50% Sr and 48% O, and the highest one's 99% O.", "The stiffness against its softest strain is too small, or too uncertain, to tell whether the structure is mechanically stable."], "on_the_method": {"known_error": "In our tests against measurements, in r²SCAN, electronic permittivities under 5, in transition metals' compounds, were typically 10% off (4 crystals)."}}, "run_times": {"this_property": ["r²SCAN DFPT Γ-point phonons, permittivity and Born charges with their ground state (7 atoms, 100 k-points, further k-points of its own for the field's response): 58 s on 4 vCPUs (Intel Xeon)."]}}